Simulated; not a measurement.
{"formula": "Ta5Ga", "space_group": "Cmmm", "property": "relaxed structure and formation energy", "method": {"name": "r²SCAN", "program": "dft", "known_error": "On alloys and other crystals with few anions or none in our tests, it missed measured formation enthalpies by 0.05 eV per atom and volumes by 1.5% on average. Its competing phases and elements may have used any of our builds. Put on one zero, their energies agreed within 0.13 meV per atom in nine of ten, but about one magnetic run in fifty ended in another state."}, "notes": ["A learned potential took the relaxation's first steps, and DFT finished it. No distortion of lower symmetry was looked for, except any that an order of spins or orbitals brings, so the crystal may be unstable against one.", "The values with spin–orbit coupling rest on a further run, with no atom moved. All the others leave it out.", "The hull is built from a list of measured and predicted phases of these elements, in the same method. Most of those were relaxed by a learned potential and then loosely by DFT, which in a few left the potential's cell as it was.", "In our tests the cohesive energies of 22 transition metals missed by 0.4 eV per atom on average, and a compound carries its elements' errors in proportion.", "The states at the Fermi level are averaged over about 0.1 eV.", "A label such as Ta1 counts that element's sites, in the structure's order.", "The formation energy is relative to bcc Ta and α-Ga.", "Our list of phases has no other structure of this formula, so none was compared."], "values": {"formation_energy_eV_per_atom": -0.085, "energy_above_hull_meV_per_atom": 74, "cohesive_energy_eV_per_atom": 7.19, "band_gap_eV": 0.0, "states_at_fermi_level_per_eV_per_atom": 0.92, "unenhanced_sommerfeld_coefficient_mJ_per_K2_per_mol_of_atoms": 2.18, "density_g_per_cm3": 15.42, "volume_Å3_per_atom": 17.48, "magnetic_order": "none", "formation_energy_with_spin_orbit_eV_per_atom": -0.087, "band_gap_with_spin_orbit_eV": 0.0, "states_at_fermi_level_with_spin_orbit_per_eV_per_atom": 0.96, "dimensions_of_bonding": 3, "is_polar": false, "nearest_neighbours_Å": {"Ta–Ta": 2.79, "Ta–Ga": 2.83}, "neighbours": {"Ta1": "10 Ta (4 at 2.79, 4 at 3.19 and 2 at 3.44 Å) and 4 Ga at 2.83 Å", "Ta2": "12 Ta at 2.83 to 3.44 Å and 2 Ga at 2.85 Å", "Ta3": "12 Ta (8 at 2.79 to 2.88 and 4 at 3.28 to 3.44 Å) and 2 Ga at 3.14 Å", "Ga": "12 Ta (4 at 2.83, 4 at 2.85 and 4 at 3.14 Å)"}, "shortest_distances_of_other_pairs_Å": {"Ga–Ga": 3.44}, "lowest_mixture_of_other_formulas": [{"formula": "Ta2Ga", "space_group": "I4/mcm", "share_of_atoms": 0.5, "formation_energy_eV_per_atom": -0.308, "structure_is_from": "OQMD"}, {"formula": "Ta", "space_group": "P-42_1m", "share_of_atoms": 0.5, "formation_energy_eV_per_atom": -0.01, "lies_below_the_elements_reference": true, "structure_is_from": "the Materials Project"}], "energy_above_that_mixture_meV_per_atom": 74}, "structure": {"cell": {"a": 4.498, "b": 13.545, "c": 3.444}, "sites": [["Ta", "2a", 0, 0, 0], ["Ta", "4i", 0, 0.3327, 0], ["Ta", "4j", 0, 0.162, 0.5], ["Ga", "2c", 0.5, 0, 0.5]], "relaxed_in": "r²SCAN", "before_relaxation": {"source": "a calculated one from the Alexandria database", "space_group": "Cmmm", "cell": {"a": 4.52, "b": 13.631, "c": 3.461}, "sites": [["Ta", "2a", 0, 0, 0], ["Ta", "4i", 0, 0.3328, 0], ["Ta", "4j", 0, 0.162, 0.5], ["Ga", "2c", 0.5, 0, 0.5]]}}, "notes_on_the_results": {"notes": ["The relaxed crystal is itself among the listed phases, one from Alexandria.", "No lower state came from starting with parallel or opposed spins."]}, "run_times": {"relaxation_and_ground_state": ["The learned potential PET-MAD, first guess at the structure, which DFT may not use (6 atoms): 12 s on 4 vCPUs (AMD EPYC).", "r²SCAN single point, 11 runs (6 atoms): from 7 s (320 k-points, light settings) to 15 s (320 k-points, spin-polarised, light settings) on 4 vCPUs (AMD EPYC), summing to 2.0 min.", "r²SCAN relaxation (6 atoms, 336 k-points, 6 steps): 15 s on 4 vCPUs (AMD EPYC).", "r²SCAN single point with band energies (6 atoms, 384 k-points, bands at 318 k-points): 7 s on 16 vCPUs (AMD EPYC).", "r²SCAN single point with density of states (6 atoms, 243 k-points, 1,944-point k-mesh for the density of states): 12 s on 4 vCPUs (AMD EPYC).", "r²SCAN+SOC single point with density of states (6 atoms, 243 k-points, 1,944-point k-mesh for the density of states): 19 s on 16 vCPUs (AMD EPYC).", "Together these used 18 vCPU-minutes."]}}